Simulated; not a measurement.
{"material": "amorphous Ta₀.₈Ti₀.₂O₂.₄ on Si", "family": "amorphous insulators on silicon, germanium and other cubic channels", "design": {"channel": "Si", "host": "Ta", "guest": "Ti", "share": 0.2, "nitrogen": 0}, "what": "one periodic stack of amorphous Ta₀.₈Ti₀.₂O₂.₄ and Si(001), with two interfaces", "formula": "Ta24Ti6O88Si88", "method": "A stack is periodic, with two abrupt interfaces on Si(001), and has no native oxide, interlayer, hydrogen or fixed charge. The insulator has just enough extra anions to take the electrons of the faces' cut bonds. The insulator was melted and quenched between the faces by the learned potential PET-MAD, with every mass set to 25 u, under restraints that keep the channel whole, its back bonds free of anions, the anions apart and the film unpolarised. Then r²SCAN relaxed it for up to about eight steps at one k-point, with the channel's inner planes held, and lined up the two sides by the potentials at their atoms. The insulator's edges are medians over 6 cells of the glass alone, which PET-MAD quenched and r²SCAN relaxed. They are from PBE0 with 1/ε∞ of exact exchange, in one snapshot of PET-MAD's zero-point and 300 K vibrations. The channel's edges are HSE06's at r²SCAN's lattice, with the valence edge raised as spin–orbit coupling raises r²SCAN's. The code is our DFT code, but for the channel's lattice and spin–orbit shift and the glass's ε∞, which are VASP's.", "check_against_measurements": {"summary": "This method failed its check, against internal photoemission from one group on 12 channels and photoemission from seven groups on silicon. Between channels, a change in the insulator's conduction edge over the channel's valence edge was 0.68 eV off (root mean square), where 0.5 was allowed and predicting no change gives 0.70. A change of insulator was 0.69 eV off for electrons, against 0.64, and 0.87 for holes, against 0.92. Without silica, both were about twice as far off as predicting no change. Against internal photoemission, the conduction edges of insulators other than silica lay 0.5 eV too low on silicon, on average, and 0.5 eV too high on germanium. Barriers for holes were 0.7 eV too high on average, and Al₂O₃'s and HfO₂'s on silicon 0.9 to 2.3 eV too high. Nine of the alloy channels weren't compared, SiGe among them. The channel's gap, which the barrier for electrons subtracts, is unchecked, as are the density, the permittivity and the bonds.", "properties": {}}, "caveats": ["The potential feels no long-range field, and it sets where the ions near the interface end up, and so the interface's dipole. Melting eight pairs again in r²SCAN moved their mean barriers by up to 0.7 eV, and the standard errors leave that out.", "A stack has a gap if r²SCAN gives it over 0.3 eV at its one k-point. The others are averaged in, and the mean is unsound if they are the majority.", "By our own rule, a cell is partly crystallised if its cations' strongest Bragg peak is over half a perfect crystal's. Glassy ones have 0.15 to 0.4 of it, and some lie between.", "The hybrid's gaps of these glasses can miss those of real films by about 2 eV either way. Silica's is 9.9 eV against a measured 8.9 (Afanas'ev and Stesmans, 2000)."], "against_photoemission": "This very pair wasn't compared. In the check's Ta₂O₅ on Si, the barrier for holes is 0.53 eV above one group's measured value. This design may miss by another amount.", "this_stack": {"electron_barrier_ev": 0.659, "hole_barrier_ev": 3.667, "r2scan_gap_at_one_k_point_ev": 0.811}, "mean_of_all_stacks": {"electron_barrier_ev": 0.523, "hole_barrier_ev": 3.8, "percent_with_a_gap": 90.0}, "partly_crystallised": false, "strongest_bragg_peak_of_the_cations": 0.34, "mean_atom_of_the_channel_faces": {"bonds_to_insulator_anions": 2.0, "bonds_to_insulator_cations": 0.0, "bonds_along_the_face": 0.0, "share_with_under_four_bonds": 0.0}, "largest_force_left_ev_angstrom": 0.053, "quench_ps": 13.8, "structure_from_learned_potential": {"lattice_angstrom": [[10.88, 0.0, 0.0], [0.0, 10.88, 0.0], [0.0, 0.0, 31.455]], "sites_fractional": [["Si", 0.0254, 0.0253, 0.4304], ["Si", 0.2227, 0.2326, 0.4253], ["Si", 0.9777, 0.4727, 0.4285], ["Si", 0.2722, 0.7718, 0.4316], ["Si", 0.4762, 0.9791, 0.4343], ["Si", 0.7646, 0.2737, 0.433], ["Si", 0.5213, 0.5218, 0.4363], ["Si", 0.7301, 0.7282, 0.4369], ["Si", 0.1181, 0.3733, 0.3838], ["Si", 0.3755, 0.1223, 0.3891], ["Si", 0.1279, 0.877, 0.3887], ["Si", 0.3788, 0.625, 0.3907], ["Si", 0.6223, 0.3791, 0.3905], ["Si", 0.8704, 0.1251, 0.3909], ["Si", 0.6242, 0.8724, 0.3926], ["Si", 0.8718, 0.6266, 0.3908], ["Si", 0.9927, 0.2453, 0.3442], ["Si", 0.2511, 0.0001, 0.3449], ["Si", 0.9994, 0.7501, 0.3472], ["Si", 0.252, 0.5023, 0.3463], ["Si", 0.5004, 0.2507, 0.3471], ["Si", 0.7476, 0.9977, 0.3479], ["Si", 0.5014, 0.7501, 0.3466], ["Si", 0.7493, 0.5008, 0.3463], ["Si", 0.125, 0.125, 0.3026], ["Si", 0.375, 0.375, 0.3026], ["Si", 0.125, 0.625, 0.3026], ["Si", 0.375, 0.875, 0.3026], ["Si", 0.625, 0.125, 0.3026], ["Si", 0.875, 0.375, 0.3026], ["Si", 0.625, 0.625, 0.3026], ["Si", 0.875, 0.875, 0.3026], ["Si", 0.0, 0.0, 0.2594], ["Si", 0.25, 0.25, 0.2594], ["Si", 0.0, 0.5, 0.2594], ["Si", 0.25, 0.75, 0.2594], ["Si", 0.5, 0.0, 0.2594], ["Si", 0.75, 0.25, 0.2594], ["Si", 0.5, 0.5, 0.2594], ["Si", 0.75, 0.75, 0.2594], ["Si", 0.125, 0.375, 0.2162], ["Si", 0.375, 0.125, 0.2162], ["Si", 0.125, 0.875, 0.2162], ["Si", 0.375, 0.625, 0.2162], ["Si", 0.625, 0.375, 0.2162], ["Si", 0.875, 0.125, 0.2162], ["Si", 0.625, 0.875, 0.2162], ["Si", 0.875, 0.625, 0.2162], ["Si", 0.0, 0.25, 0.1729], ["Si", 0.25, 0.0, 0.1729], ["Si", 0.0, 0.75, 0.1729], ["Si", 0.25, 0.5, 0.1729], ["Si", 0.5, 0.25, 0.1729], ["Si", 0.75, 0.0, 0.1729], ["Si", 0.5, 0.75, 0.1729], ["Si", 0.75, 0.5, 0.1729], ["Si", 0.125, 0.125, 0.1297], ["Si", 0.375, 0.375, 0.1297], ["Si", 0.125, 0.625, 0.1297], ["Si", 0.375, 0.875, 0.1297], ["Si", 0.625, 0.125, 0.1297], ["Si", 0.875, 0.375, 0.1297], ["Si", 0.625, 0.625, 0.1297], ["Si", 0.875, 0.875, 0.1297], ["Si", 0.0002, 1.0, 0.0858], ["Si", 0.2506, 0.2504, 0.0851], ["Si", 0.0005, 0.5009, 0.0871], ["Si", 0.2486, 0.7512, 0.0875], ["Si", 0.4996, 0.001, 0.0867], ["Si", 0.7481, 0.2532, 0.0875], ["Si", 0.4999, 0.5008, 0.0852], ["Si", 0.7502, 0.7502, 0.0851], ["Si", 0.1264, 0.3803, 0.0432], ["Si", 0.3773, 0.1253, 0.0419], ["Si", 0.1282, 0.8756, 0.043], ["Si", 0.3715, 0.6281, 0.044], ["Si", 0.6286, 0.3776, 0.042], ["Si", 0.8738, 0.1298, 0.0452], ["Si", 0.6248, 0.8782, 0.0428], ["Si", 0.8803, 0.6262, 0.0426], ["Si", 0.9846, 0.2681, 0.0027], ["Si", 0.2759, 0.9748, 0.0], ["Si", 0.0224, 0.7348, 0.9996], ["Si", 0.2266, 0.5282, 0.9997], ["Si", 0.5216, 0.2338, 0.9998], ["Si", 0.7282, 0.0303, 0.0024], ["Si", 0.4797, 0.7685, 0.0017], ["Si", 0.783, 0.4757, 0.0004], ["O", 0.5283, 0.0396, 0.4778], ["O", 0.2956, 0.5183, 0.7005], ["O", 0.0778, 0.0971, 0.5953], ["O", 0.0406, 0.5174, 0.4731], ["O", 0.7389, 0.5352, 0.9546], ["O", 0.7127, 0.5907, 0.8632], ["O", 0.5576, 0.0635, 0.642], ["Ta", 0.2065, 0.8619, 0.8408], ["O", 0.6251, 0.1307, 0.9868], ["Ta", 0.1755, 0.2477, 0.5982], ["O", 0.2689, 0.5258, 0.5291], ["O", 0.7937, 0.9799, 0.9596], ["Ta", 0.8458, 0.8653, 0.9171], ["O", 0.274, 0.3183, 0.4631], ["O", 0.2867, 0.4702, 0.9573], ["O", 0.8823, 0.3697, 0.9864], ["O", 0.6959, 0.79, 0.9116], ["Ta", 0.636, 0.6187, 0.9174], ["O", 0.4894, 0.5564, 0.6533], ["Ti", 0.6585, 0.5724, 0.8072], ["O", 0.2786, 0.3733, 0.6278], ["O", 0.8444, 0.5465, 0.7917], ["O", 0.6235, 0.6549, 0.7557], ["Ta", 0.2935, 0.2556, 0.7635], ["O", 0.0786, 0.5382, 0.7493], ["Ta", 0.945, 0.9989, 0.6136], ["O", 0.3503, 0.284, 0.71], ["O", 0.4706, 0.294, 0.8693], ["O", 0.6266, 0.6243, 0.4489], ["O", 0.658, 0.1805, 0.7719], ["O", 0.7733, 0.3244, 0.6037], ["Ta", 0.3803, 0.3889, 0.9139], ["O", 0.063, 0.8015, 0.811], ["O", 0.445, 0.2545, 0.5294], ["O", 0.0515, 0.5457, 0.8294], ["O", 0.159, 0.8237, 0.7308], ["O", 0.0397, 0.0136, 0.6743], ["O", 0.4385, 0.0003, 0.5646], ["O", 0.961, 0.7991, 0.9579], ["O", 0.1389, 0.3424, 0.7923], ["O", 0.039, 0.5419, 0.564], ["O", 0.4666, 0.4641, 0.4794], ["Ta", 0.195, 0.6376, 0.7224], ["O", 0.3119, 0.975, 0.6781], ["O", 0.0518, 0.1999, 0.9636], ["O", 0.868, 0.5654, 0.6332], ["O", 0.4253, 0.8193, 0.6282], ["O", 0.4211, 0.1786, 0.7934], ["Ta", 0.7729, 0.2744, 0.5373], ["O", 0.8637, 0.7273, 0.713], ["O", 0.1233, 0.6303, 0.9853], ["O", 0.9041, 0.2999, 0.7443], ["O", 0.0344, 0.7562, 0.527], ["O", 0.8834, 0.9436, 0.5597], ["Ta", 0.1697, 0.9814, 0.7094], ["Ta", 0.6679, 0.2106, 0.6343], ["O", 0.3516, 0.8757, 0.8066], ["O", 0.8752, 0.3721, 0.4432], ["Ti", 0.3433, 0.3796, 0.5095], ["Ta", 0.124, 0.6072, 0.514], ["O", 0.9379, 0.8296, 0.6315], ["Ta", 0.9361, 0.6903, 0.8237], ["O", 0.2191, 0.0242, 0.9558], ["O", 0.3795, 0.8724, 0.9869], ["O", 0.783, 0.9781, 0.7284], ["O", 0.1904, 0.1098, 0.7506], ["O", 0.2554, 0.2539, 0.9065], ["O", 0.8106, 0.0838, 0.6293], ["Ta", 0.7932, 0.1501, 0.7413], ["O", 0.6394, 0.7838, 0.6842], ["O", 0.8243, 0.4429, 0.5397], ["O", 0.8969, 0.3226, 0.829], ["O", 0.2766, 0.6479, 0.7852], ["O", 0.3526, 0.4103, 0.7867], ["O", 0.5049, 0.5126, 0.9073], ["O", 0.5728, 0.8774, 0.7665], ["O", 0.7911, 0.7807, 0.4804], ["O", 0.3063, 0.1386, 0.6178], ["O", 0.1268, 0.1298, 0.4437], ["Ta", 0.226, 0.5013, 0.8149], ["O", 0.6947, 0.1848, 0.8545], ["O", 0.373, 0.8751, 0.4471], ["O", 0.9139, 0.2021, 0.5375], ["O", 0.285, 0.477, 0.8681], ["O", 0.8951, 0.0976, 0.7926], ["Ti", 0.9393, 0.6951, 0.6629], ["O", 0.8074, 0.781, 0.7953], ["Ta", 0.9634, 0.4116, 0.7845], ["Ti", 0.9138, 0.8588, 0.5118], ["O", 0.651, 0.1596, 0.5653], ["O", 0.7098, 0.2423, 0.4805], ["O", 0.5372, 0.6965, 0.9618], ["O", 0.0288, 0.3384, 0.6157], ["O", 0.6115, 0.4119, 0.8046], ["Ta", 0.7302, 0.812, 0.7402], ["O", 0.7334, 0.2183, 0.6896], ["O", 0.4663, 0.2961, 0.9573], ["O", 0.0996, 0.6589, 0.6721], ["O", 0.2124, 0.7074, 0.4728], ["O", 0.5133, 0.6611, 0.8248], ["Ta", 0.41, 0.0035, 0.6245], ["O", 0.211, 0.2915, 0.545], ["O", 0.9178, 0.7362, 0.8787], ["O", 0.9746, 0.9653, 0.4737], ["O", 0.5334, 0.3129, 0.6452], ["O", 0.8629, 0.9865, 0.8752], ["O", 0.1743, 0.008, 0.8716], ["Ta", 0.1438, 0.1342, 0.9157], ["Ti", 0.3922, 0.4045, 0.6651], ["Ta", 0.4567, 0.7578, 0.78], ["O", 0.2385, 0.7493, 0.878], ["Ta", 0.8667, 0.1497, 0.8474], ["O", 0.0035, 0.1805, 0.8828], ["Ti", 0.5175, 0.1103, 0.5307], ["Ta", 0.5623, 0.2563, 0.8222], ["O", 0.3906, 0.733, 0.7199], ["Ta", 0.9179, 0.4519, 0.5924], ["Ta", 0.4894, 0.7175, 0.6701]]}, "structure_after_r2scan": {"lattice_angstrom": [[10.88, 0.0, 0.0], [0.0, 10.88, 0.0], [0.0, 0.0, 31.455]], "sites_fractional": [["Si", 0.0269, 0.0263, 0.4295], ["Si", 0.2229, 0.2325, 0.4243], ["Si", 0.9781, 0.4734, 0.4275], ["Si", 0.2745, 0.7741, 0.4309], ["Si", 0.477, 0.98, 0.433], ["Si", 0.7674, 0.2745, 0.4324], ["Si", 0.523, 0.523, 0.4352], ["Si", 0.7301, 0.7284, 0.4359], ["Si", 0.1191, 0.3745, 0.3836], ["Si", 0.3764, 0.1236, 0.3888], ["Si", 0.1284, 0.8772, 0.3888], ["Si", 0.379, 0.6258, 0.3908], ["Si", 0.6234, 0.3788, 0.3906], ["Si", 0.8712, 0.1251, 0.3908], ["Si", 0.6251, 0.8734, 0.3923], ["Si", 0.8726, 0.6275, 0.3907], ["Si", 0.9933, 0.2458, 0.3441], ["Si", 0.2517, 0.0005, 0.3448], ["Si", 0.0002, 0.7505, 0.3468], ["Si", 0.2528, 0.503, 0.346], ["Si", 0.5012, 0.2513, 0.3466], ["Si", 0.7483, 0.9981, 0.3474], ["Si", 0.5017, 0.7505, 0.3463], ["Si", 0.75, 0.5008, 0.3461], ["Si", 0.125, 0.125, 0.3026], ["Si", 0.375, 0.375, 0.3026], ["Si", 0.125, 0.625, 0.3026], ["Si", 0.375, 0.875, 0.3026], ["Si", 0.625, 0.125, 0.3026], ["Si", 0.875, 0.375, 0.3026], ["Si", 0.625, 0.625, 0.3026], ["Si", 0.875, 0.875, 0.3026], ["Si", 0.0, 0.0, 0.2594], ["Si", 0.25, 0.25, 0.2594], ["Si", 0.0, 0.5, 0.2594], ["Si", 0.25, 0.75, 0.2594], ["Si", 0.5, 0.0, 0.2594], ["Si", 0.75, 0.25, 0.2594], ["Si", 0.5, 0.5, 0.2594], ["Si", 0.75, 0.75, 0.2594], ["Si", 0.125, 0.375, 0.2162], ["Si", 0.375, 0.125, 0.2162], ["Si", 0.125, 0.875, 0.2162], ["Si", 0.375, 0.625, 0.2162], ["Si", 0.625, 0.375, 0.2162], ["Si", 0.875, 0.125, 0.2162], ["Si", 0.625, 0.875, 0.2162], ["Si", 0.875, 0.625, 0.2162], ["Si", 0.0, 0.25, 0.1729], ["Si", 0.25, 0.0, 0.1729], ["Si", 0.0, 0.75, 0.1729], ["Si", 0.25, 0.5, 0.1729], ["Si", 0.5, 0.25, 0.1729], ["Si", 0.75, 0.0, 0.1729], ["Si", 0.5, 0.75, 0.1729], ["Si", 0.75, 0.5, 0.1729], ["Si", 0.125, 0.125, 0.1297], ["Si", 0.375, 0.375, 0.1297], ["Si", 0.125, 0.625, 0.1297], ["Si", 0.375, 0.875, 0.1297], ["Si", 0.625, 0.125, 0.1297], ["Si", 0.875, 0.375, 0.1297], ["Si", 0.625, 0.625, 0.1297], ["Si", 0.875, 0.875, 0.1297], ["Si", 0.0007, 0.9989, 0.0859], ["Si", 0.2511, 0.2494, 0.0854], ["Si", 0.0013, 0.4995, 0.0871], ["Si", 0.2496, 0.7493, 0.0875], ["Si", 0.5007, 0.999, 0.0866], ["Si", 0.7493, 0.2512, 0.0873], ["Si", 0.5003, 0.4996, 0.0854], ["Si", 0.7506, 0.7493, 0.0852], ["Si", 0.1258, 0.3769, 0.043], ["Si", 0.3759, 0.1222, 0.0422], ["Si", 0.127, 0.8727, 0.0432], ["Si", 0.3713, 0.6244, 0.0436], ["Si", 0.6271, 0.3747, 0.042], ["Si", 0.8739, 0.1262, 0.0446], ["Si", 0.6245, 0.8744, 0.0421], ["Si", 0.8789, 0.6236, 0.0426], ["Si", 0.9829, 0.2662, 0.0027], ["Si", 0.2754, 0.9706, 0.0009], ["Si", 0.0232, 0.7297, 0.0003], ["Si", 0.2253, 0.5246, 0.0001], ["Si", 0.5219, 0.228, 0.0008], ["Si", 0.7274, 0.0268, 0.0022], ["Si", 0.4773, 0.766, 0.0016], ["Si", 0.7824, 0.4714, 0.0013], ["O", 0.5314, 0.041, 0.4767], ["O", 0.2963, 0.5175, 0.7001], ["O", 0.0827, 0.0921, 0.596], ["O", 0.0418, 0.5199, 0.4724], ["O", 0.7353, 0.5314, 0.9554], ["O", 0.7113, 0.5854, 0.8632], ["O", 0.5584, 0.0616, 0.6411], ["Ta", 0.2052, 0.8528, 0.8416], ["O", 0.625, 0.1268, 0.9859], ["Ta", 0.1778, 0.246, 0.5972], ["O", 0.2692, 0.5233, 0.5286], ["O", 0.7923, 0.9762, 0.9589], ["Ta", 0.8451, 0.8584, 0.918], ["O", 0.2743, 0.3181, 0.4625], ["O", 0.2849, 0.4644, 0.9573], ["O", 0.8811, 0.3673, 0.9855], ["O", 0.6963, 0.7826, 0.9122], ["Ta", 0.6316, 0.6128, 0.9185], ["O", 0.4894, 0.5531, 0.6527], ["Ti", 0.6564, 0.5636, 0.8084], ["O", 0.2806, 0.3746, 0.6265], ["O", 0.8434, 0.5365, 0.7922], ["O", 0.6258, 0.6479, 0.7566], ["Ta", 0.294, 0.2509, 0.7627], ["O", 0.0789, 0.5327, 0.7497], ["Ta", 0.946, 0.997, 0.6126], ["O", 0.3504, 0.2819, 0.7092], ["O", 0.4697, 0.2874, 0.869], ["O", 0.6269, 0.6252, 0.4492], ["O", 0.6602, 0.1757, 0.7712], ["O", 0.7752, 0.3235, 0.6039], ["Ta", 0.3786, 0.3798, 0.9151], ["O", 0.0615, 0.7909, 0.8118], ["O", 0.4452, 0.2526, 0.5291], ["O", 0.0497, 0.5355, 0.8297], ["O", 0.1616, 0.8192, 0.7306], ["O", 0.0345, 0.0118, 0.6756], ["O", 0.4419, 0.9974, 0.5631], ["O", 0.9615, 0.7947, 0.9585], ["O", 0.1389, 0.3359, 0.7926], ["O", 0.0421, 0.5452, 0.5643], ["O", 0.4684, 0.4634, 0.4785], ["Ta", 0.1933, 0.6331, 0.7231], ["O", 0.3038, 0.9742, 0.6745], ["O", 0.0491, 0.1995, 0.9626], ["O", 0.8691, 0.5651, 0.6328], ["O", 0.4291, 0.8181, 0.6285], ["O", 0.4221, 0.1731, 0.7921], ["Ta", 0.7772, 0.2724, 0.5369], ["O", 0.8667, 0.7243, 0.7127], ["O", 0.1234, 0.6266, 0.9845], ["O", 0.907, 0.2917, 0.7441], ["O", 0.0346, 0.7567, 0.5256], ["O", 0.8831, 0.9422, 0.5593], ["Ta", 0.1678, 0.9779, 0.7088], ["Ta", 0.6701, 0.2095, 0.6335], ["O", 0.3521, 0.87, 0.808], ["O", 0.8773, 0.3729, 0.4435], ["Ti", 0.3461, 0.3801, 0.5081], ["Ta", 0.1271, 0.609, 0.5126], ["O", 0.9447, 0.8275, 0.6305], ["Ta", 0.9348, 0.6803, 0.8249], ["O", 0.2158, 0.0207, 0.9569], ["O", 0.3787, 0.8701, 0.9858], ["O", 0.779, 0.9702, 0.7284], ["O", 0.192, 0.1051, 0.7499], ["O", 0.2541, 0.2458, 0.9061], ["O", 0.8115, 0.0814, 0.6287], ["Ta", 0.794, 0.1426, 0.7404], ["O", 0.6407, 0.7759, 0.685], ["O", 0.8292, 0.4408, 0.5397], ["O", 0.8943, 0.3123, 0.8291], ["O", 0.2757, 0.6428, 0.7856], ["O", 0.3508, 0.4061, 0.7858], ["O", 0.5046, 0.502, 0.9078], ["O", 0.5752, 0.872, 0.7683], ["O", 0.7907, 0.7825, 0.4797], ["O", 0.3135, 0.1415, 0.6159], ["O", 0.1276, 0.1306, 0.4436], ["Ta", 0.2257, 0.4952, 0.8152], ["O", 0.6928, 0.1725, 0.8545], ["O", 0.3738, 0.8777, 0.4472], ["O", 0.9173, 0.1984, 0.5387], ["O", 0.2851, 0.468, 0.8679], ["O", 0.895, 0.0885, 0.7921], ["Ti", 0.9415, 0.6934, 0.6623], ["O", 0.8086, 0.7726, 0.7955], ["Ta", 0.9617, 0.4016, 0.7855], ["Ti", 0.9141, 0.8591, 0.5105], ["O", 0.6527, 0.1603, 0.565], ["O", 0.7138, 0.2415, 0.4803], ["O", 0.5307, 0.693, 0.9605], ["O", 0.0318, 0.337, 0.6153], ["O", 0.6105, 0.4028, 0.8049], ["Ta", 0.731, 0.803, 0.7408], ["O", 0.7337, 0.2139, 0.6891], ["O", 0.4642, 0.2878, 0.9576], ["O", 0.1004, 0.6552, 0.672], ["O", 0.2168, 0.709, 0.4728], ["O", 0.5104, 0.6525, 0.8248], ["Ta", 0.4119, 0.002, 0.6227], ["O", 0.2097, 0.2888, 0.5442], ["O", 0.9172, 0.7255, 0.8798], ["O", 0.9753, 0.9671, 0.4733], ["O", 0.5342, 0.3107, 0.6448], ["O", 0.8622, 0.9743, 0.8739], ["O", 0.171, 0.9966, 0.8727], ["Ta", 0.1409, 0.1276, 0.9164], ["Ti", 0.3933, 0.402, 0.6645], ["Ta", 0.4571, 0.7544, 0.7809], ["O", 0.238, 0.7391, 0.8781], ["Ta", 0.8648, 0.1367, 0.8471], ["O", 0.0013, 0.1696, 0.882], ["Ti", 0.5199, 0.1098, 0.5296], ["Ta", 0.5618, 0.247, 0.8226], ["O", 0.3948, 0.7302, 0.7207], ["Ta", 0.923, 0.4533, 0.5918], ["Ta", 0.4898, 0.7136, 0.67]]}, "definitions": "The barrier for holes is the channel's valence edge less the insulator's, and that for electrons is the insulator's conduction edge less the channel's. By our own rule, the glass's valence edge passes over one filled level for every 20 anions, which in oxides usually puts it 0.2 to 0.7 eV under the highest, and with nitrogen can put it further. Its conduction edge passes over up to as many empty levels that are spread over fewer than ten atoms.", "run_times": ["r²SCAN and HSE06 on the channel's crystal in our DFT code (8 atoms): 26 s on 16 vCPUs (Intel Xeon).", "melt, quench and vibrations of the glass with PET-MAD, 6 runs (102 atoms): 1,696 to 1,771 s each on 4 vCPUs (AMD EPYC).", "r²SCAN relaxation of the glass in our DFT code, 6 runs (102 atoms): 335 to 1,285 s each on 16 vCPUs (AMD EPYC, Intel Xeon).", "levels of the glass in our DFT code, once with HSE06 and twice with dielectric-dependent PBE0, 6 runs (102 atoms): 290 to 463 s each on 16 vCPUs (AMD EPYC, Intel Xeon).", "melt and quench of the insulator on the channel with PET-MAD, 10 runs (206 atoms): 514 to 910 s each on 16 vCPUs (AMD EPYC, Intel Xeon).", "r²SCAN relaxation of the stack in our DFT code, 10 runs (206 atoms): 145 to 740 s each on 16 vCPUs (AMD EPYC, Intel Xeon)."]}